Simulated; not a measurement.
{"formula": "Hf3GeO8", "space_group": "P-43m", "property": "vacancy", "of": {"defect": "O vacancy", "site": ["O", "4e", 0.2043, 0.2043, 0.2043], "charge": 0}, "method": {"name": "r²SCAN supercell, relaxed in a fixed cell", "program": "dft", "known_error": "In 25 pure metals the vacancy's energy was 0.3 eV from the measured one on average and up to 1.1 eV off, and O's in twelve oxides 0.8 eV and up to 1.9; no alloy or metallic compound was checked, and of magnetic compounds only two oxides, whose O vacancies were 0.3 and 0.9 eV too high."}, "notes": ["It is in a supercell of 96 atoms that repeats every 10.1 Å.", "In the compound the chemical potential of O is at most its element's, and wherever it is lower, the vacancy costs less by as much.", "Only the neutral defect was calculated, though in a crystal with a gap a charged one may cost less.", "An element's sites are numbered in the order in which the structure lists them.", "The values leave out spin–orbit coupling.", "The remaining notes are on the crystal's structure and ground state.", "The gap in r²SCAN is typically 20 to 30% too narrow, by our tests."], "values": {"formation_energy_with_its_atom_put_in_its_element_eV": 4.59, "the_same_with_no_atom_moved_eV": 5.58, "element_as": "O₂ molecules", "change_of_net_moment_muB": 0.0}, "structure": {"cell": {"a": 5.036}, "sites": [["Hf", "3c", 0, 0.5, 0.5], ["Ge", "1a", 0, 0, 0], ["O", "4e", 0.2043, 0.2043, 0.2043], ["O", "4e", 0.6997, 0.6997, 0.6997]], "relaxed_in": "r²SCAN", "starting_structure": "a calculated one from the Alexandria database"}, "ground_state": {"method": "r²SCAN", "program": "dft", "energy_above_hull_meV_per_atom": 13, "magnetic_order": "none"}, "notes_on_the_results": {"notes": ["Of the sites that DFT relaxed, the cheapest is O1.", "Relaxing moves the nearest atom, Ge, by 0.33 Å inwards.", "The crystal's gap in r²SCAN is 4.90 eV, and the vacancy leaves 2.0 electrons in it, about 1.2 eV above the valence band.", "A learned potential (PET-OMat) gave DFT its first guesses, and found no other low minimum by pushing the atoms around this vacancy. From the undistorted crystal, DFT reached the same energy. Also relaxed: O2, 2.07 eV higher (its largest move is O's 0.09 Å and its highest filled level lies about 3.0 eV above the valence band)."]}, "run_times": {"this_property": ["The learned potential PET-OMat, relaxations of a supercell with a vacancy (95 atoms, 2 defect positions): 48 s on 16 vCPUs (Intel Xeon).", "r²SCAN relaxation in a fixed cell, 4 runs (2×2×2 k-mesh): from 36 s (96 atoms, 5 steps) to 54 s (95 atoms, 7 steps) on 16 vCPUs (AMD EPYC), summing to 3.0 min.", "r²SCAN single point, 9 runs (95 atoms): from 26 s (2×2×2 k-mesh) to 69 s (3×3×3 k-mesh) on 16 vCPUs (AMD EPYC), summing to 7.1 min.", "r²SCAN single point, 2 runs (12 atoms): 7 s (4×4×4 k-mesh) and 10 s (6×6×6 k-mesh) on 4 vCPUs (AMD EPYC).", "Together these used 2.9 vCPU-hours.", "Its runs, timed or not, include those on the perfect crystal, but not any shared ones behind its element's energy."]}}